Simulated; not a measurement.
{"formula": "RbClF4", "space_group": "C2/c", "property": "refractive index and optical absorption", "method": {"name": "r²SCAN by independent particles, moved to HSE06's gap, without excitons, local fields, phonons or spin–orbit coupling", "program": "dft", "known_error": "In our tests on 54 crystals with direct gaps over 1.2 eV, it missed the refractive index measured below the gap by 3% on average, while Abbe numbers were about a quarter too high, and absorption near the edge was often only half the measured."}, "notes": ["Local fields, which are strong in a molecule or a molecular ion, would lower the index most along its bonds, and can halve the birefringence.", "The onsets rest on HSE06's gap, which is too narrow in such halides, and leave out excitons, which lower a real edge and so take back part of that error. In our tests on five, that gap lay from 1.5 eV under the measured edge of absorption to 0.3 above it.", "Coordinates of k are in the reciprocal axes of the conventional cell.", "The remaining notes are on the crystal's structure and ground state.", "The gap of a halide in r²SCAN is typically 25 to 35% too narrow, by our tests."], "structure": {"cell": {"a": 10.367, "b": 4.874, "c": 8.613, "beta": 102.32}, "sites": [["Rb", "4e", 0, 0.2311, 0.25], ["Cl", "4c", 0.25, 0.25, 0], ["F", "8f", 0.0711, 0.2667, 0.9341], ["F", "8f", 0.2313, 0.0243, 0.6354]], "relaxed_in": "r²SCAN", "starting_structure": "a calculated one from the Alexandria database"}, "values": {"refractive_index_at_long_wavelengths": 1.62, "electronic_permittivity": 2.61, "refractive_index_at_589_nm": 1.64, "refractive_index_at_589_nm_by_polarisation": {"at 3° from c": 1.56, "along b": 1.59, "nearly perpendicular to the bc plane": 1.76}, "birefringence_at_long_wavelengths": 0.189, "birefringence_at_589_nm": 0.204, "abbe_number": 34, "onset_of_direct_absorption_at_1_per_μm_eV": 5.8, "onset_above_band_gap_eV": 0.16, "onset_of_direct_absorption_at_10_per_μm_eV": 6.54, "direct_absorption_at_589_nm_per_μm": 0, "efficiency_of_an_ideal_solar_cell_0.5_μm_thick_by_direct_absorption_percent": 0.0}, "ground_state": {"method": "r²SCAN", "program": "dft", "energy_above_hull_meV_per_atom": 0, "magnetic_order": "none"}, "notes_on_the_results": {"notes": ["Every transition is moved up by 1.53 eV, which makes the least direct gap 5.67 eV, as in HSE06. The band gap in HSE06 is 5.64 eV, and without phonons nothing is absorbed between the two.", "The transition across r²SCAN's least direct gap, at a point near k = (0.53, 0.34, 0.06), is forbidden or nearly so: its Kane energy 2|p|²/m is under 0.01 eV. The first transition at that point whose mean Kane energy is 1 eV or more lies 0.96 eV higher.", "Some polarisation reaches 1 per μm at 5.70 eV, and at 5.93 eV all of them do, a spread of 0.23 eV. The first polarisation lies nearly perpendicular to the bc plane and the last along c, 83° apart. In between, the strongest absorption falls back to 1.9 per μm, at 5.91 eV.", "Up to 13 eV, the mean ε₂, smoothed by 0.1 eV, has peaks of 9.5 at 6.8 eV and 8.1 at 9.1 eV."]}, "run_times": {"this_property": ["HSE06 single point with band energies (12 atoms, 30 k-points, bands at 6 k-points): 21 s on 16 vCPUs (Intel Xeon).", "r²SCAN single point with independent-particle optics (12 atoms, 100 k-points, 87 bands, k·p interpolation between the k-points): 49 s on 4 vCPUs (Intel Xeon).", "r²SCAN single point with independent-particle optics (12 atoms, 100 k-points, 1 k-point for the optics, 24 empty bands): 16 s on 4 vCPUs (Intel Xeon).", "Together these used 9.9 vCPU-minutes."]}}